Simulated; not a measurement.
{"formula": "RbGe2SbCl8", "space_group": "P-1", "property": "orbital make-up of the electronic states", "method": {"name": "r²SCAN+rVV10, with Löwdin's projections of the states", "program": "our DFT code", "known_error": "In our tests on 61 crystals, our DFT code and VASP agreed within 0.05 eV on a centre and 1 point on a share nine times in ten, but another choice of orbitals often changes a share by 10 to 60% of itself, and typically moves a centre by 0.1 eV, or by 0.3 for an early metal's d and 0.7 for a metal's p."}, "notes": ["Our DFT code projects the states on free atoms' orbitals, made orthogonal by Löwdin's method, and our own script averages over energy, so counts and shares are approximate.", "A shell's centre is the mean energy of the middle 80% of its filled states, over all its element's atoms, and its marks are the means around their 10% and 90% points. Its count includes its share of the bonds, so a formally empty shell has one too.", "Energies are from the valence-band top, and states are counted down to −17 eV. A shell may have gaps between its marks, so its centre is a mean and needn't be a level. Weight in a distant band can pull a mark far out, and the centre too.", "The shares of the highest filled and the lowest empty state are means over any states that are degenerate with them. Those within 0.3 eV can differ, since a flatter band nearby can outweigh that state.", "The rest of the states lies in shells that aren't named, such as most elements' outer s, or in no orbital, as between the atoms. Most metals' empty p shells aren't projected on, so their neighbours' counts and shares take in part of that weight.", "These states are calculated without spin–orbit coupling, which would split Rb 4p and Sb 5p.", "The remaining notes are on the crystal's structure and ground state.", "The gap of a halide in r²SCAN+rVV10 is typically 25 to 35% too narrow, by our tests."], "caution": "The crystal's structure or ground state is in some doubt; see the notes after the results.", "values": {"filled_shells": {"Rb 4p": {"electrons_per_atom": 6.0, "centre_eV": -9.62, "lower_mark_eV": -9.7, "upper_mark_eV": -9.6}, "Ge 4s": {"electrons_per_atom": 1.9, "centre_eV": -5.76, "lower_mark_eV": -10.7, "upper_mark_eV": -0.8}, "Ge 4p": {"electrons_per_atom": 1.6, "centre_eV": null, "lower_mark_eV": null, "upper_mark_eV": -1.0}, "Sb 5s": {"electrons_per_atom": 1.9, "centre_eV": -7.48, "lower_mark_eV": -12.2, "upper_mark_eV": -0.4}, "Sb 5p": {"electrons_per_atom": 1.9, "centre_eV": null, "lower_mark_eV": null, "upper_mark_eV": -2.9}, "Cl 3p": {"electrons_per_atom": 5.4, "centre_eV": -2.56, "lower_mark_eV": -4.8, "upper_mark_eV": -1.2}}, "shares_within_0.3_eV_of_the_valence_band_top_percent": {"Cl 3p": 66, "Sb 5s": 14, "Ge 4s": 11, "Ge 4p": 7, "the rest": 1}, "shares_within_0.3_eV_of_the_conduction_band_bottom_percent": {"Sb 5p": 41, "Ge 4p": 33, "Cl 3p": 14, "the rest": 12}, "shares_of_the_highest_filled_state_percent": {"Cl 3p": 62, "Ge 4s": 14, "Sb 5s": 13, "Ge 4p": 9, "the rest": 1}, "shares_of_the_lowest_empty_state_percent": {"Ge 4p": 40, "Sb 5p": 38, "Cl 3p": 10, "the rest": 12}}, "structure": {"cell": {"a": 5.961, "b": 7.209, "c": 8.272, "alpha": 88.54, "beta": 104.16, "gamma": 97.74}, "sites": [["Rb", "1a", 0, 0, 0], ["Ge", "2i", 0.4614, 0.617, 0.2614], ["Sb", "1b", 0, 0, 0.5], ["Cl", "2i", 0.223, 0.2444, 0.3398], ["Cl", "2i", 0.1349, 0.7136, 0.3599], ["Cl", "2i", 0.3764, 0.0436, 0.7601], ["Cl", "2i", 0.2661, 0.6205, -0.0085]], "relaxed_in": "r²SCAN+rVV10", "starting_structure": "a calculated one from the Alexandria database"}, "ground_state": {"method": "r²SCAN+rVV10", "program": "our DFT code", "energy_above_hull_meV_per_atom": 71, "magnetic_order": "none"}, "notes_on_the_results": {"notes": ["Part of Ge 4p lies far down, among the s bands, which pull its lower mark down to −15.1 eV, and can pull its centre too, which comes out at −4.70 eV, so neither is given as a value.", "Part of Sb 5p lies far down, among the s bands, which pull its lower mark down to −15.0 eV, and can pull its centre too, which comes out at −5.61 eV, so neither is given as a value.", "The highest energy at which Rb 4p holds most of the states is −9.54 eV, and the next band begins 0.30 eV above that.", "The remaining notes are on the crystal's structure and ground state.", "The crystal's relaxation moved far from the starting structure."]}, "run_times": {"this_property": ["Our DFT code, r²SCAN+rVV10 single point with density of states (12 atoms, 60 k-points, 560-point k-mesh for the density of states): 78 s on 16 vCPUs (Intel Xeon)."]}}